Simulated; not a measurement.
{"formula": "Sc3MgC", "space_group": "P6_3/mmc", "property": "electric field gradients and quadrupole couplings", "method": {"name": "r²SCAN", "program": "dft", "known_error": "In our tests on 74 crystals, none a known magnet or with a U, 83 quadrupole couplings lay typically 10% from the measured ones, but small ones can be far off, and in four salts with nearly degenerate d orbitals Fe's Mössbauer splittings were mostly 1.6 to 3 times too large."}, "notes": ["The gradients are for atoms at rest. Vzz is the tensor's principal value of largest size. A coupling is the size of eQVzz/h, for the isotope's tabulated quadrupole moment Q (Stone, IAEA, INDC(NDS)-0833, 2021).", "The gradients are those of the magnetic state, whose order, uneven filling of the orbitals or slight distortion can give a site a gradient or an asymmetry that the structure's symmetry forbids. Where it makes a site's atoms differ, the largest is given. An NQR line leaves out the hyperfine field of that order, which would split it."], "caution": "Some of these results are doubtful; see the notes after them.", "values": {"sites": {"Sc": {"Vzz_1e21_V_per_m2": 4.5, "asymmetry": 0.54, "Vzz_axis": "at right angles to c", "isotope": "45Sc", "quadrupole_coupling_size_MHz": 23.9, "highest_NQR_line_MHz": 4.97}, "Mg": {"Vzz_1e21_V_per_m2": 0.22, "asymmetry": 0.0, "isotope": "25Mg", "quadrupole_coupling_size_MHz": 1.07, "highest_NQR_line_MHz": 0.322}, "C": {"Vzz_1e21_V_per_m2": -0.72, "asymmetry": 0.0}}}, "structure": {"cell": {"a": 6.536, "c": 5.62}, "sites": [["Sc", "6h", 0.8458, 0.6916, 0.25], ["Mg", "2c", "1/3", "2/3", 0.25], ["C", "2a", 0, 0, 0]], "relaxed_in": "r²SCAN", "starting_structure": "a calculated one from the Alexandria database"}, "ground_state": {"method": "r²SCAN", "program": "dft", "energy_above_hull_meV_per_atom": 67, "magnetic_order": "ferromagnetic"}, "notes_on_the_results": {"notes": ["At Mg and C, a coarser mesh of k-points may change the gradient by up to a quarter, or by 0.04 × 10²¹ V/m² where it is small.", "The remaining notes are on the crystal's structure and ground state.", "The crystal lies 67 meV per atom above another structure of this formula, one from OQMD in space group Pm-3m.", "DFT often gives a metal weak moments that the real one lacks, so this one's may not be real."]}, "run_times": {"this_property": ["r²SCAN single point with electric field gradients, 2 runs (10 atoms, spin-polarised): 71 s (1,200 k-points) and 91 s (2,535 k-points) on 16 vCPUs (Intel Xeon)."]}}